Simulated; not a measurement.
{"formula": "Sr2CuFeO6", "space_group": "P4/mmm", "property": "relaxed structure and formation energy", "method": {"name": "r²SCAN+U (U = 2.5 eV on Fe)", "program": "dft", "known_error": "On oxides and halides with a U in our tests, it missed measured formation enthalpies by 0.03 eV per atom and volumes by 1% on average. Its competing phases and elements may have used any of our builds. Put on one zero, their energies agreed within 0.13 meV per atom in nine of ten, but about one magnetic run in fifty ended in another state."}, "notes": ["A learned potential took the relaxation's first steps, and DFT finished it. No distortion of lower symmetry was looked for, except any that an order of spins or orbitals brings, so the crystal may be unstable against one.", "The hull is built from a list of measured and predicted phases of these elements, in the same method. Most of those were relaxed by a learned potential and then loosely by DFT, which in a few left the potential's cell as it was.", "The energies of the metals with a U, and of O₂, F₂ and Cl₂, each have a shift that is fitted to measured formation enthalpies.", "The states at the Fermi level are averaged over about 0.1 eV.", "A label such as O1 counts that element's sites, in the structure's order.", "The formation energy is relative to fcc Sr (ferromagnetic in r²SCAN, unlike the real metal; the moments lower that metal by about 8 meV per Sr atom), fcc Cu, Fe's fitted energy and O₂'s fitted energy.", "Our list of phases has no other structure of this formula, so none was compared.", "r²SCAN+U can choose the wrong magnetic order, or give one to a crystal that really has none."], "caution": "Some of these results are doubtful; see the notes after them.", "values": {"formation_energy_eV_per_atom": -1.928, "energy_above_hull_meV_per_atom": 62, "band_gap_eV": 0.0, "states_at_fermi_level_per_eV_per_atom": 0.38, "unenhanced_sommerfeld_coefficient_mJ_per_K2_per_mol_of_atoms": 0.88, "density_g_per_cm3": 5.75, "volume_Å3_per_atom": 11.28, "magnetic_order": "antiferromagnetic", "kind_of_order_is_decided_in_this_method": true, "net_moment_μB_per_formula_unit": 0.0, "dimensions_of_bonding": 3, "is_polar": false, "nearest_neighbours_Å": {"Fe–O": 1.9, "Cu–O": 1.92, "Sr–O": 2.67}, "neighbours": {"Sr": "12 O (4 at 2.67, 4 at 2.71 and 4 at 2.75 Å) [SrO₁₂ cuboctahedron]", "Cu": "6 O (4 at 1.92 and 2 at 1.93 Å) [CuO₆ octahedron]", "Fe": "6 O (2 at 1.90 and 4 at 1.92 Å) [FeO₆ octahedron]", "O1": "2 Fe at 1.92 Å (180° apart) and 4 Sr at 2.75 Å", "O2": "2 Cu at 1.92 Å (180° apart) and 4 Sr at 2.67 Å", "O3": "1 Fe at 1.90 Å, 1 Cu at 1.93 Å (Fe–O–Cu 180°) and 4 Sr at 2.71 Å"}, "shortest_distances_of_other_pairs_Å": {"Sr–Cu": 3.29, "Sr–Fe": 3.35, "Sr–Sr": 3.72, "Cu–Fe": 3.83, "Cu–Cu": 3.84, "Fe–Fe": 3.84}, "lowest_mixture_of_other_formulas": [{"formula": "SrFeO3", "space_group": "Pm-3m", "share_of_atoms": 0.5, "formation_energy_eV_per_atom": -2.236, "structure_is_from": "the Materials Project"}, {"formula": "SrCu2O4", "space_group": "I4_1/a", "share_of_atoms": 0.35, "formation_energy_eV_per_atom": -1.552, "structure_is_by_analogy": true}, {"formula": "SrO2", "space_group": "C2/c", "share_of_atoms": 0.15, "formation_energy_eV_per_atom": -2.196, "structure_is_from": "OQMD"}], "energy_above_that_mixture_meV_per_atom": 62}, "structure": {"cell": {"a": 3.836, "c": 7.667}, "sites": [["Sr", "2g", 0, 0, 0.2424], ["Cu", "1c", 0.5, 0.5, 0], ["Fe", "1d", 0.5, 0.5, 0.5], ["O", "2e", 0, 0.5, 0.5], ["O", "2f", 0, 0.5, 0], ["O", "2h", 0.5, 0.5, 0.2519]], "relaxed_in": "r²SCAN+U (U = 2.5 eV on Fe)", "before_relaxation": {"source": "a calculated one, made by putting other elements into a structure from the Materials Project or the Crystallography Open Database and relaxing it with the learned potential PET-OMat", "space_group": "P4/mmm", "cell": {"a": 3.904, "c": 7.778}, "sites": [["Sr", "2g", 0, 0, 0.2433], ["Cu", "1c", 0.5, 0.5, 0], ["Fe", "1d", 0.5, 0.5, 0.5], ["O", "2e", 0, 0.5, 0.5], ["O", "2f", 0, 0.5, 0], ["O", "2h", 0.5, 0.5, 0.247]]}}, "notes_on_the_results": {"notes": ["Through its 12 O, Sr shares faces with 6 Sr, 4 Cu and 4 Fe, and corners with 12 Sr. Through its 6 O, Cu shares faces with 8 Sr, and corners with 4 Cu (Cu–O–Cu 180°) and 2 Fe. Through its 6 O, Fe shares faces with 8 Sr, and corners with 2 Cu and 4 Fe (Fe–O–Fe 180°).", "The SrO₂ in the mixture lies 9 meV per atom below a measured form, which is in space group I4/mmm (COD 1010114).", "Occupations of the d shells' natural orbitals, out of 1 for each spin, with U = 2.5 eV on Fe: Fe, majority 1.00 × 3, 0.85 × 2 and minority 0.32, 0.29, 0.18 × 2, 0.17.", "The electrons with a U may settle in several states, and this is the lowest that a search found in this cell.", "The crystal comes out as a metal with its U, which suits insulators: a U favours moments, and an order of charges or orbitals that would open a gap can be missed."]}, "run_times": {"relaxation_and_ground_state": ["r²SCAN+U single point, 10 runs (10 atoms, spin-polarised): from 7 s (72 k-points) to 28 s (784 k-points) on 4 vCPUs, summing to 2.5 min.", "r²SCAN+U search for the lowest filling of the orbitals, 2 runs (spin-polarised, light settings): 9 s (20 atoms, 16 k-points) and 58 s (10 atoms, 32 k-points) on 4 vCPUs (AMD EPYC).", "r²SCAN+U relaxation, 2 runs (10 atoms, spin-polarised): 29 s (810 k-points, 4 steps) and 34 s (384 k-points, 7 steps) on 4 vCPUs.", "r²SCAN+U single point (10 atoms, 216 k-points, light settings): 12 s on 4 vCPUs (AMD EPYC).", "r²SCAN+U single point, 21 runs (spin-polarised, light settings): from 12 s (10 atoms, 216 k-points) to 38 s (20 atoms, 32 k-points) on 4 vCPUs (AMD EPYC), summing to 7.9 min.", "r²SCAN+U single point, 4 runs (20 atoms, spin-polarised): from 9 s (108 k-points, light settings) to 23 s (392 k-points) on 16 vCPUs (AMD EPYC), summing to 56 s.", "r²SCAN+U relaxation (20 atoms, 196 k-points, spin-polarised, 5 steps): 24 s on 16 vCPUs (AMD EPYC).", "r²SCAN+U single point with band energies (20 atoms, 392 k-points, bands at 111 k-points, spin-polarised): 44 s on 16 vCPUs (AMD EPYC).", "Together these used 84 vCPU-minutes."]}}